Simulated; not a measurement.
{"formula": "ScNbO4", "space_group": "P2/c", "property": "point defect", "of": {"defect": "W on Nb's site"}, "method": {"name": "DD-RSH-CAM supercell at one k-point, with the atoms relaxed from where r²SCAN left them after a search in PBEsol, and corrected for its size, with r²SCAN's changes of energy in a larger supercell of 240 atoms", "program": "VASP 6.6.1, with our DFT code for the band gap and the permittivities, and pydefect 0.10.1 for the correction", "known_error": "Seventeen donors' levels were 0.19 eV from measured ones on average, but the six deeper than 0.1 eV were 0.4 off and the worst 1.7; those tests had no larger supercell and no relaxation in the hybrid."}, "notes": ["Charges from +1 to −3 were calculated, in a supercell of 96 atoms whose images lie 11.2 Å apart. There, at one mean-value k-point, away from Γ, VASP relaxed 28 defect structures with PBEsol, and then, with r²SCAN, the best at each charge that the defect held. A relaxation stops, often at its first step in the second functional, once it is predicted to gain under 4 meV more in the first or 8 meV in the second, and that gain is counted. One that runs out of steps may have up to 50 meV left. The size correction (after Kumagai and Oba) uses a static permittivity of 19 to 32 by axis.", "Where W has a partly filled d or f shell, its levels are less sure, since its starting structures and spins come from semilocal functionals, and a hybrid too can misplace such a shell.", "Each charge's spin was chosen at a k-point that splits degenerate levels, and in PBEsol unless another came close there, so a higher one may be the true one. Only the nearest neighbours are listed, so longer bonds may be left out.", "Spin–orbit coupling is left out, though it is strong in the 5d shell of W, so any level or spin that involves that shell is less sure.", "The remaining notes are on the crystal's structure and ground state.", "In a wide-gap oxide of Ti, V, Nb, Ta, Mo or W, the gap in r²SCAN is typically 0 to 15% below the measured edge of absorption, by our tests."], "caution": "Some of these results are doubtful; see the notes after them.", "structure": {"cell": {"a": 4.821, "b": 5.689, "c": 5.093, "beta": 91.08}, "sites": [["Sc", "2e", 0, 0.1824, 0.25], ["Nb", "2f", 0.5, 0.6838, 0.25], ["O", "4g", 0.236, 0.1144, 0.5928], ["O", "4g", 0.2815, 0.3937, 0.0621]], "relaxed_in": "r²SCAN", "starting_structure": "a calculated one from the Materials Project"}, "values": {"host_band_gap_eV": 6.3, "stable_charges": null, "transition_levels": [{"charges": "+1/0", "above_valence_band_eV": 4.42, "below_conduction_band_eV": 1.89}, {"charges": "0/-2", "above_valence_band_eV": null, "below_conduction_band_eV": null}, {"charges": "-2/-3", "above_valence_band_eV": 5.7, "below_conduction_band_eV": 0.61}], "capture_of_a_carrier": {"charge_before": 0, "captures": "hole", "zero_phonon_line_eV": 4.42, "relaxation_energy_eV": 1.07, "mean_phonon_energy_meV": 93, "huang_rhys_factor": 11.5, "classical_barrier_to_nonradiative_capture_eV": 2.62, "emission_peak_if_radiative_eV": 3.35, "emission_width_at_300_K_eV": 0.76}}, "ground_state": {"method": "r²SCAN", "program": "our DFT code", "energy_above_hull_meV_per_atom": 0, "magnetic_order": "none"}, "notes_on_the_results": {"notes": ["VASP then relaxed the perfect cell and five of the defect's structures in DD-RSH-CAM, on the same lattice. The perfect cell's atoms moved by up to 0.03 Å, which gained 0.32 eV, and the defect's structures were given the same moves beforehand. The valence-band top is the perfect cell's highest level, moved by r²SCAN's step from its k-point to the true top. The gap of 6.30 eV is DD-RSH-CAM's by our DFT code on r²SCAN's structure, plus the 0.14 eV by which relaxing widened it at the cell's k-point. DD-RSH-CAM's share of exact exchange falls from 100% at short range to 20% at long range, which is the inverse of the crystal's electronic permittivity, and is half way between at 0.3 Å. Where a band edge is made of d levels whose shell isn't full, DD-RSH-CAM's gap can be far too wide: by 1 to 3 eV in the monoxides from MnO to NiO (Liu et al., 2020, J. Phys.: Condens. Matter 32, 015502). In our tests it is 0.7 eV too wide in TiO₂, whose shell is empty, and in LiCoO₂, whose cobalt has no moment, it is 6.5 eV where HSE06 gives 4.2.", "The study in r²SCAN has these doubts. The closed shell at a charge of −1 came out unstable beside a stable open one, from whose structure it wasn't started. So a lower form or spin of it may have been missed, and its energy and levels aren't settled. The hybrid started only from its structures, so a level beside a charge of −1 isn't settled here either.", "With r²SCAN, VASP also relaxed the states that are stable or nearly so in a larger supercell, of 240 atoms whose images lie 15.4 Å apart, and corrected them likewise. That changed their energies by +0.01 eV at +1, 0.00 eV at 0, +0.07 eV at −1, +0.10 eV at −2 and +0.13 eV at −3. DD-RSH-CAM wasn't run in that cell, and its energies at those charges are given the same changes.", "As the Fermi level rises through the gap, the defect's charge seems to go from +1 to 0, then −2, then −3. (+1/0) lies 4.42 eV above the valence-band top and 1.89 eV below the conduction-band bottom. (0/−2) isn't settled, and came out 5.25 eV above the valence-band top and 1.05 eV below the conduction-band bottom. It takes more than one electron at once (negative U), and there the charge −1 lies 0.24 eV higher. (−2/−3) lies 5.70 eV above the valence-band top and 0.61 eV below the conduction-band bottom.", "Counting from the valence-band top, the study from r²SCAN's energies, in HSE06's gap of 5.1 eV, has (+1/0) at 4.12 eV; (0/−2) at 4.59 eV; (−2/−3) at 4.78 eV. That puts (+1/0) 1.01 eV, (0/−2) 0.54 eV and (−2/−3) 0.35 eV below HSE06's conduction-band bottom. Not all of that study's levels are settled.", "At a charge of +1, it has 6 O at 1.81 to 2.08 Å, where Nb had 6 O at 1.87 to 2.16 Å. At a charge of 0, with one unpaired electron and 87% of the atoms' spin on one W, it has 6 O at 1.89 to 2.11 Å, where Nb had 6 O at 1.87 to 2.16 Å. At a charge of −2, with one unpaired electron and 70% of the atoms' spin on one W, it has 6 O at 1.94 to 2.12 Å, where Nb had 6 O at 1.87 to 2.16 Å, and lies 0.3 Å off the site. At a charge of −3, it has 6 O at 1.96 to 2.17 Å, where Nb had 6 O at 1.87 to 2.16 Å, and lies 0.4 Å off the site.", "The defect's own relaxation in DD-RSH-CAM gained 0.02 eV at +1, 0.04 eV at 0, 0.05 eV at −1, 0.12 eV at −2 and 0.13 eV at −3.", "At a charge of 0 the defect can capture a hole from the valence-band top, which frees 4.42 eV. The atoms then move, by 1.3 amu^½ Å in mass-weighted distance, and give 1.07 eV to phonons, so the emission peaks at 3.35 eV. Of that relaxation, 0.33 eV is the correction for the cell's size, mostly for the ions' polarisation beyond it. The motion and its forces are only those within the cell. By the forces that set off that motion, the phonons' mean energy is 93 meV, and so the Huang–Rhys factor is 11. That makes the band 0.74 eV wide at half its height in the cold, and 0.76 eV at 300 K. The two states' parabolas cross 2.6 eV up, which is the classical barrier to capture without light. Any error in DD-RSH-CAM's gap passes into these energies. Stiff modes rule the phonons' mean energy, so the Huang–Rhys factor is a lower bound. This isn't the light of a transition within W's own d or f shells, which wasn't calculated. This hybrid's light wasn't checked against measurement.", "In the study in r²SCAN, the last electron at a charge of −3 is bound hardly more deeply, if at all, than one that traps itself in the perfect crystal, which gains 0.40 eV with its self-interaction avoided. So it may belong or pass to the host, and that charge may not be stable."]}, "run_times": {"this_property": ["Our DFT code, r²SCAN DFPT permittivity and Born charges with their ground state (12 atoms, 72 k-points, further k-points of its own for the field's response): 8 s on 16 vCPUs (AMD EPYC).", "Our DFT code, RPA@r²SCAN dielectric matrix at one q-point with its ground state (12 atoms, 4 k-points, 1,253 empty bands, 150 eV screening cutoff): 18 s on 16 vCPUs (AMD EPYC).", "Our DFT code, DD-RSH-CAM single point (12 atoms, 40 k-points): 40 s on 16 vCPUs (AMD EPYC).", "Our DFT code, DD-RSH-CAM's screened stand-in single point with band energies (12 atoms, 40 k-points, bands at 12 k-points): 88 s on 16 vCPUs (AMD EPYC).", "Our DFT code, r²SCAN single point (12 atoms, 72 k-points): 7 s on 4 vCPUs (AMD EPYC).", "Our DFT code, HSE06 single point with band energies (12 atoms, 40 k-points, bands at 12 k-points): 70 s on 16 vCPUs (AMD EPYC).", "Our DFT code, r²SCAN single point with band energies (12 atoms, 144 k-points, bands at 4 k-points): 11 s on 4 vCPUs (AMD EPYC).", "Our DFT code, r²SCAN DFPT Γ-point phonons, permittivity and Born charges with their ground state (12 atoms, 72 k-points, further k-points of its own for the field's response): 17 s on 16 vCPUs (AMD EPYC).", "pydefect, finite-size charge corrections, 38 runs: 2 to 4 s each on 4 vCPUs, summing to 92 s.", "Its runs, timed or not, include those on the perfect crystal, and the semilocal search for the defect's structures."]}}